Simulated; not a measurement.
{"material": "amorphous SiO₂/largely crystalline HfO₂ with an oxide layer of 75% Ba and 25% Ge", "family": "dipole layers between amorphous silica and largely crystalline hafnia", "design": {"dopant": "Ba", "codopant": "Ge", "share": 25}, "added_cations_1e14_per_cm2": {"Ba": 5.44, "Ge": 1.81}, "method": "Learned potentials made this structure. NEP89 quenched the two films, and PET-MAD relaxed them, and then, with every mass set to 25 u, melted the middle of the stack at 5000 K, held it at 3200 K for 4.5 ps, cooled it to 1400 K in 9 ps and then to 100 K, and relaxed it. r²SCAN at 500 eV (PAW, Γ point, dipole correction) then relaxed it for up to 12 steps, towards 0.12 eV/Å. Atoms tagged 0 stayed where the potentials put them, and those tagged 2 moved as one body. The undoped stacks' and crystalline oxides' values were calculated beforehand in the DFT code, with the same PAW files. A threshold shift is the vacuum step of a blank, which is the same stack with a layer of HfO₂, less this stack's.", "check_against_measurements": "This method missed its check: for six elements, differences between mean shifts were 0.32 V off, where 0.25 was allowed and predicting no change gives 0.44. That supports a large change's direction, and not its size. The other quantities are unchecked. No measured shift was compared for Ba. No measured shift was compared for Ge.", "limits": "There is no silicon channel, gate metal or fixed charge, and the layer was put at the interface by hand. The potentials have no explicit long-range electrostatics. PET-MAD's energies favour large dipoles more than r²SCAN's do, so it probably exaggerates differences between layers. The slab's free faces can set its gap. The melt's height is fixed by an assumed volume for each oxide, which the added thickness mostly repeats.", "note": "This is one small glass. Its step scatters from glass to glass by 0.6 to 1.2 V, depending on the layer, so only the mean of many is a prediction. A state's shares are as the DFT code divides it among the atoms, and another division would give other shares.", "zero_of_the_shifts": "The blank only adds HfO₂ to HfO₂, which should shift nothing, yet its vacuum step lies 0.26 ± 0.05 V from that of the stack with no layer, for an unknown cause. So the zero of these shifts is unsure by about that much, and those from the blank were mostly more negative than the measured ones.", "threshold_shift_of_all_cells_V": {"mean": -1.152, "standard_error": 0.093, "cells": 126, "mean_from_the_stack_with_no_layer": -0.889}, "r2SCAN": {"vacuum_step_hafnia_less_silica_eV": -0.451, "slab_gap_eV": 4.088, "highest_filled_state_shares": {"Si": 0.0, "O": 0.96, "Hf": 0.04, "Ba": 0.0, "Ge": 0.0}, "lowest_empty_state_shares": {"Si": 0.11, "O": 0.65, "Hf": 0.11, "Ba": 0.11, "Ge": 0.02}, "threshold_shift_V": -1.344, "largest_force_left_eV_per_angstrom": 0.056, "dopants": {"Ba": {"effective_coordination_number": 5.79, "oxygen_bond_angstrom": 2.731, "share_of_its_oxygens_on_Si": 0.5, "share_of_its_oxygens_on_Hf": 0.43}, "Ge": {"effective_coordination_number": 3.94, "oxygen_bond_angstrom": 1.767, "share_of_its_oxygens_on_Si": 0.0, "share_of_its_oxygens_on_Hf": 0.62}}, "Si_O_Si_bridges": 46, "oxygens_on_one_Si": 5, "O_O_bonds": 0}, "structure_from_the_learned_potentials": {"cell_angstrom": [10.5, 10.5, 29.0], "elements": "Si O O Si O O Si O O O O O O O O O O O Si Si O Si O O O O Si Si O O Si O O Si Si O Si O Si Si O O O O Si Si O O O O O O O Si Si O O O Si Si Si O O Si O O O Si O O O Si O O O O Hf O O O O Hf O O O O Hf O O O O O O Hf O Hf O O Hf O O O O Hf Hf Hf Hf Hf O Hf Hf Hf Hf O Hf Hf Hf O Hf O O O O Hf O Hf O O O O O O O O O O Hf O O Hf O Hf O O Ba Ba Ba O O Ba O Ge O Ba O O Ba Ge O O O O", "tags": "001001101000110110010000100110111011001001111000011011011100100101110101111211211112112222121222212212221121211121221122111221112212122211222112111111111111111111", "positions_angstrom": [[9.808, 4.388, 5.808], [6.827, 3.411, 7.602], [1.043, 8.465, 13.8], [0.954, 9.727, 6.256], [6.502, 7.398, 5.26], [5.067, 6.718, 9.56], [3.004, 4.519, 9.032], [2.878, 5.903, 8.164], [8.494, 7.53, 9.656], [0.759, 0.532, 5.27], [5.803, 4.938, 5.812], [9.678, 7.114, 7.263], [5.57, 5.826, 12.07], [5.527, 1.488, 11.728], [9.866, 4.404, 7.423], [3.106, 8.347, 9.116], [0.377, 1.41, 10.982], [4.779, 7.23, 7.097], [6.358, 0.833, 6.244], [9.441, 1.728, 10.403], [8.28, 4.0, 5.414], [10.03, 7.358, 5.7], [0.396, 3.266, 5.315], [7.738, 0.859, 7.142], [6.423, 3.637, 10.214], [0.888, 8.255, 5.574], [6.811, 3.658, 6.005], [0.401, 8.772, 12.313], [4.235, 9.945, 10.918], [4.859, 0.7, 6.96], [10.427, 4.212, 8.923], [3.583, 7.426, 11.557], [6.892, 3.65, 12.722], [3.263, 0.778, 7.394], [5.766, 3.078, 8.819], [3.454, 4.961, 10.58], [3.914, 7.117, 8.44], [10.159, 9.804, 7.278], [6.678, 2.614, 11.492], [6.037, 6.415, 6.455], [4.265, 3.652, 8.421], [1.182, 3.665, 12.055], [5.474, 1.55, 9.322], [1.53, 3.855, 8.968], [4.487, 6.174, 10.968], [0.844, 1.93, 6.12], [7.196, 6.24, 7.613], [6.655, 10.052, 5.262], [10.175, 5.834, 5.134], [3.042, 1.796, 11.33], [10.173, 5.56, 9.789], [2.39, 1.992, 6.683], [1.695, 9.183, 11.338], [4.186, 1.071, 10.357], [7.415, 8.677, 5.657], [10.352, 7.31, 11.686], [9.466, 3.123, 9.614], [3.176, 0.838, 9.007], [9.21, 0.554, 7.789], [8.287, 7.394, 8.032], [1.504, 2.124, 11.961], [6.299, 2.237, 5.399], [8.869, 8.301, 5.012], [3.106, 8.764, 10.695], [10.222, 1.77, 7.32], [8.169, 5.844, 11.673], [8.136, 1.787, 11.422], [6.998, 5.295, 12.724], [7.6, 8.695, 7.299], [9.009, 0.504, 9.391], [2.43, 9.941, 6.924], [9.301, 6.518, 10.732], [9.863, 0.049, 20.273], [5.082, 8.587, 14.644], [2.3, 4.125, 15.422], [6.314, 9.063, 23.976], [8.108, 1.309, 19.836], [10.006, 9.27, 16.268], [2.816, 9.066, 23.978], [6.187, 0.512, 20.266], [2.271, 2.904, 19.776], [9.962, 9.425, 18.277], [9.878, 5.34, 20.272], [4.56, 6.66, 21.974], [2.46, 5.578, 18.101], [1.322, 8.44, 18.013], [4.559, 2.662, 23.55], [9.812, 6.624, 23.935], [1.062, 9.385, 22.165], [2.812, 3.811, 23.988], [8.568, 2.968, 16.169], [6.31, 1.369, 23.921], [7.152, 5.776, 14.203], [2.813, 10.5, 22.445], [1.054, 1.414, 21.965], [6.314, 0.0, 22.448], [4.558, 1.41, 21.964], [6.376, 8.914, 16.78], [9.814, 0.004, 22.451], [9.814, 9.068, 23.983], [8.013, 5.396, 18.029], [4.563, 9.383, 22.159], [8.063, 1.413, 21.969], [4.564, 7.916, 23.555], [0.931, 1.427, 19.884], [6.107, 9.525, 18.724], [1.06, 2.662, 23.555], [1.248, 8.208, 15.858], [6.307, 3.811, 23.978], [1.254, 4.732, 19.594], [8.068, 6.469, 19.777], [8.95, 3.678, 17.893], [8.065, 7.916, 23.555], [5.157, 6.059, 17.304], [6.31, 5.251, 22.454], [2.811, 5.252, 22.46], [4.606, 5.466, 19.17], [4.482, 0.65, 18.274], [1.063, 7.918, 23.56], [9.81, 1.372, 23.926], [2.852, 6.891, 15.632], [2.947, 5.422, 20.404], [1.019, 0.51, 18.128], [9.812, 5.254, 22.461], [8.066, 6.662, 21.973], [2.771, 9.849, 18.189], [6.731, 8.025, 19.684], [6.293, 5.418, 20.277], [8.063, 4.136, 22.168], [8.066, 9.385, 22.163], [9.217, 7.731, 18.734], [2.813, 6.623, 23.931], [4.704, 3.526, 18.889], [2.808, 1.369, 23.916], [1.062, 4.138, 22.173], [6.316, 6.621, 23.926], [4.439, 7.713, 16.412], [5.622, 0.897, 15.289], [4.558, 4.134, 22.163], [8.06, 2.665, 23.555], [9.81, 3.813, 23.987], [4.286, 1.834, 19.843], [7.355, 2.67, 18.704], [1.058, 6.665, 21.977], [9.618, 1.005, 14.58], [5.892, 3.246, 16.33], [1.916, 5.541, 13.319], [8.039, 10.384, 18.397], [1.406, 1.341, 13.375], [8.299, 7.029, 15.985], [0.406, 6.342, 15.961], [1.616, 5.137, 16.597], [9.692, 9.779, 12.309], [7.324, 9.568, 11.637], [2.768, 0.295, 20.21], [2.916, 9.484, 16.203], [3.557, 0.234, 13.751], [6.28, 9.807, 15.198], [7.689, 9.663, 14.228], [9.824, 2.583, 19.532], [0.449, 4.229, 17.732], [4.259, 8.458, 18.373]]}, "structure_after_r2SCAN": {"cell_angstrom": [10.5, 10.5, 29.0], "elements": "Si O O Si O O Si O O O O O O O O O O O Si Si O Si O O O O Si Si O O Si O O Si Si O Si O Si Si O O O O Si Si O O O O O O O Si Si O O O Si Si Si O O Si O O O Si O O O Si O O O O Hf O O O O Hf O O O O Hf O O O O O O Hf O Hf O O Hf O O O O Hf Hf Hf Hf Hf O Hf Hf Hf Hf O Hf Hf Hf O Hf O O O O Hf O Hf O O O O O O O O O O Hf O O Hf O Hf O O Ba Ba Ba O O Ba O Ge O Ba O O Ba Ge O O O O", "tags": "001001101000110110010000100110111011001001111000011011011100100101110101111211211112112222121222212212221121211121221122111221112212122211222112111111111111111111", "positions_angstrom": [[9.808, 4.388, 5.808], [6.827, 3.411, 7.602], [1.085, 8.633, 13.579], [0.954, 9.727, 6.256], [6.502, 7.398, 5.26], [5.084, 6.703, 9.536], [3.004, 4.522, 9.036], [2.878, 5.903, 8.164], [8.475, 7.55, 9.643], [0.759, 0.532, 5.27], [5.803, 4.938, 5.812], [9.678, 7.114, 7.263], [5.576, 5.864, 12.052], [5.589, 1.531, 11.711], [9.866, 4.404, 7.423], [3.184, 8.4, 9.067], [0.477, 1.463, 10.826], [4.779, 7.23, 7.097], [6.358, 0.833, 6.244], [9.481, 1.736, 10.384], [8.28, 4.0, 5.414], [10.03, 7.358, 5.7], [0.396, 3.266, 5.315], [7.738, 0.859, 7.142], [6.447, 3.656, 10.202], [0.888, 8.255, 5.574], [6.811, 3.658, 6.005], [0.406, 8.9, 12.123], [4.235, 10.023, 10.911], [4.859, 0.7, 6.96], [10.427, 4.224, 8.926], [3.606, 7.486, 11.5], [6.909, 3.708, 12.72], [3.263, 0.778, 7.394], [5.774, 3.097, 8.819], [3.456, 4.997, 10.574], [3.914, 7.117, 8.44], [10.159, 9.804, 7.278], [6.736, 2.66, 11.492], [6.037, 6.415, 6.455], [4.265, 3.652, 8.421], [1.143, 3.76, 11.88], [5.498, 1.562, 9.297], [1.53, 3.865, 8.945], [4.496, 6.209, 10.953], [0.844, 1.93, 6.12], [7.196, 6.24, 7.613], [6.655, 10.052, 5.262], [10.175, 5.834, 5.134], [3.121, 1.98, 11.226], [10.17, 5.587, 9.772], [2.39, 1.992, 6.683], [1.665, 9.213, 11.102], [4.207, 1.12, 10.318], [7.415, 8.677, 5.657], [10.321, 7.384, 11.642], [9.453, 3.138, 9.597], [3.186, 0.852, 8.994], [9.21, 0.554, 7.789], [8.287, 7.394, 8.032], [1.55, 2.237, 11.817], [6.299, 2.237, 5.399], [8.869, 8.301, 5.012], [3.138, 8.829, 10.641], [10.222, 1.77, 7.32], [8.183, 5.865, 11.655], [8.198, 1.85, 11.432], [7.007, 5.353, 12.7], [7.6, 8.695, 7.299], [8.992, 0.523, 9.384], [2.43, 9.941, 6.924], [9.298, 6.551, 10.706], [10.148, 0.398, 19.894], [5.27, 8.998, 14.303], [2.588, 4.376, 15.103], [6.601, 9.453, 23.6], [8.39, 1.671, 19.45], [10.281, 9.597, 15.972], [3.103, 9.456, 23.602], [6.467, 0.889, 19.883], [2.579, 3.241, 19.42], [10.225, 9.758, 17.972], [10.152, 5.704, 19.889], [4.848, 7.05, 21.598], [2.796, 5.9, 17.761], [1.56, 8.725, 17.754], [4.846, 3.053, 23.174], [10.099, 7.014, 23.559], [1.35, 9.775, 21.789], [3.1, 4.201, 23.611], [8.947, 3.364, 15.817], [6.597, 1.76, 23.545], [7.153, 5.849, 14.176], [3.1, 10.89, 22.068], [1.342, 1.805, 21.589], [6.602, 0.391, 22.072], [4.846, 1.8, 21.588], [6.61, 9.182, 16.469], [10.101, 0.395, 22.075], [10.101, 9.458, 23.606], [8.282, 5.733, 17.655], [4.851, 9.773, 21.783], [8.35, 1.804, 21.592], [4.851, 8.307, 23.178], [1.224, 1.777, 19.507], [6.377, 9.858, 18.394], [1.347, 3.053, 23.179], [1.485, 8.485, 15.593], [6.594, 4.201, 23.602], [1.558, 5.076, 19.265], [8.34, 6.807, 19.411], [9.283, 4.054, 17.549], [8.352, 8.307, 23.179], [5.446, 6.376, 16.94], [6.598, 5.641, 22.078], [3.098, 5.642, 22.084], [4.883, 5.816, 18.811], [4.722, 0.934, 17.919], [1.35, 8.309, 23.184], [10.098, 1.762, 23.549], [3.096, 7.16, 15.315], [3.235, 5.79, 20.043], [1.327, 0.821, 17.773], [10.1, 5.644, 22.085], [8.353, 7.053, 21.597], [3.037, 10.108, 17.936], [7.018, 8.388, 19.365], [6.583, 5.771, 19.902], [8.35, 4.527, 21.792], [8.354, 9.776, 21.786], [9.431, 8.066, 18.31], [3.1, 7.014, 23.555], [5.007, 3.87, 18.545], [3.096, 1.759, 23.54], [1.349, 4.528, 21.797], [6.603, 7.011, 23.549], [4.684, 8.017, 16.076], [6.099, 1.256, 15.014], [4.845, 4.524, 21.786], [8.348, 3.055, 23.179], [10.097, 4.204, 23.611], [4.575, 2.172, 19.459], [7.674, 3.026, 18.304], [1.346, 7.056, 21.601], [9.69, 1.246, 14.362], [6.281, 3.756, 15.968], [1.843, 5.724, 13.089], [8.302, 10.727, 18.026], [1.482, 1.467, 13.227], [8.57, 7.372, 15.654], [0.673, 6.601, 15.676], [1.956, 5.441, 16.271], [9.716, 9.914, 12.022], [7.298, 9.629, 11.534], [3.044, 0.626, 19.865], [3.146, 9.745, 15.927], [3.783, 0.788, 13.796], [6.545, 10.099, 14.92], [7.949, 9.75, 14.004], [10.12, 2.929, 19.183], [0.8, 4.541, 17.419], [4.53, 8.722, 18.054]]}, "run_times": ["melt and quench of 2 cells with the learned potential PET-MAD, 64 runs (162 atoms): 2,371 to 5,927 s each on 4 vCPUs (AMD EPYC, Intel Xeon).", "r²SCAN relaxation, 126 runs (162 atoms): 121 to 983 s each on 16 vCPUs (AMD EPYC, Intel Xeon).", "HSE06 single point, 4 runs (162 atoms): 377 to 1,024 s each on 16 vCPUs (AMD EPYC, Intel Xeon).", "r²SCAN relaxation (162 atoms): 635 s on 16 vCPUs (AMD EPYC)."]}